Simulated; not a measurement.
{"formula": "ZnRh2Se4", "space_group": "Fd-3m", "property": "point defect", "of": {"defect": "interstitial Se"}, "method": {"name": "HSE06 supercell at one k-point, with the atoms held where r²SCAN left them after a search in PBEsol, and corrected for its size", "program": "VASP 6.6.1, with our DFT code for the band gap and the permittivities, and pydefect 0.10.1 for the correction"}, "notes": ["Charges from 0 to −2 were calculated, in a supercell of 56 atoms whose images lie 10.5 Å apart. There, at one mean-value k-point, away from Γ, VASP relaxed nine defect structures with PBEsol, and then, with r²SCAN, the best at each charge that the defect held. A relaxation stops, often at its first step in the second functional, once it is predicted to gain under 4 meV more in the first or 8 meV in the second, and that gain is counted. One that runs out of steps may have up to 50 meV left. The size correction (after Kumagai and Oba) uses a static permittivity of 15.4.", "VASP then ran HSE06 on one of the defect's structures and on the perfect cell, with the atoms held. Those are the states that were stable in r²SCAN or might become so, and the hybrid hasn't tested any other charge. The valence-band top is the perfect cell's highest level, moved by r²SCAN's step from its k-point to the true top, and the gap of 1.3 eV is HSE06's by our DFT code.", "Only its likeliest places were calculated, so a lower one may have been missed. Only the nearest neighbours are listed, so longer bonds may be left out."], "structure": {"origin_choice": 2, "cell": {"a": 10.454}, "sites": [["Zn", "8a", 0.125, 0.125, 0.125], ["Rh", "16d", 0.5, 0.5, 0.5], ["Se", "32e", 0.2623, 0.2623, 0.2623]], "relaxed_in": "r²SCAN", "starting_structure": "a calculated one, made by putting other elements into a structure from the Materials Project or the Crystallography Open Database and relaxing it with the learned potential PET-OMat"}, "values": {"host_band_gap_eV": 1.33, "stable_charges": [0], "further_charges_may_be_stable": true, "transition_levels": []}, "ground_state": {"method": "r²SCAN", "program": "our DFT code", "energy_above_hull_meV_per_atom": 5, "magnetic_order": "none"}, "notes_on_the_results": {"notes": ["The defect is neutral at every Fermi level, with no level found in the gap. No positive state was found to be stable in the gap. No negative state was found to be stable in the gap.", "Counting from the valence-band top, the study from r²SCAN's energies, in the same gap, has no level in the gap.", "At a charge of 0, it has 1 Se at 2.25 Å, 1 Rh at 2.38 Å and 1 Zn at 2.51 Å, and one Se atom has moved 1.1 Å away from it.", "No run was made at a positive charge, since the search stops where PBEsol shows no level of the defect's own for more holes, so such a state isn't ruled out.", "The remaining notes are on the crystal's structure and ground state.", "At its size, the gap in r²SCAN is typically 20 to 40% too narrow, by our tests, and can be under half the real one."], "on_the_method": {"known_error": "This sort of defect wasn't checked systematically, but donors' levels deeper than 0.1 eV were 0.3 eV from measured ones on average, and anion vacancies' 0.5 eV."}}, "run_times": {"this_property": ["Our DFT code, r²SCAN single point (14 atoms, 3×3×3 k-mesh): 6 s on 4 vCPUs (AMD EPYC).", "Our DFT code, HSE06 single point with band energies (14 atoms, 4×4×4 k-mesh, bands at 3 k-points): 89 s on 16 vCPUs (AMD EPYC).", "Our DFT code, r²SCAN single point with band energies (14 atoms, 4×4×4 k-mesh, bands at 4 k-points): 9 s on 4 vCPUs (Intel Xeon).", "Our DFT code, r²SCAN DFPT Γ-point phonons, permittivity and Born charges with their ground state (14 atoms, 5×5×5 k-mesh, further k-points of its own for the field's response): 72 s on 16 vCPUs (AMD EPYC).", "pydefect, finite-size charge corrections, 6 runs: 2 s each on 4 vCPUs (AMD EPYC), summing to 12 s.", "Its runs, timed or not, include those on the perfect crystal, and the semilocal search for the defect's structures."]}}